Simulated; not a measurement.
{"formula": "Rb2Ag2PaSe4", "space_group": "C2/m", "property": "relaxed structure and formation energy", "method": {"name": "r²SCAN+rVV10", "program": "dft", "known_error": "On compounds of Pa to Cm in our tests, with or without rVV10, it missed over 50 measured formation enthalpies by 0.07 to 0.08 eV per atom and 147 volumes by 2.2% on average. Its competing phases and elements may have used any of our builds. Put on one zero, their energies agreed within 0.13 meV per atom in nine of ten, but about one magnetic run in fifty ended in another state."}, "notes": ["A learned potential took the relaxation's first steps, and DFT finished it. No distortion of lower symmetry was looked for, except any that an order of spins or orbitals brings, so the crystal may be unstable against one.", "The values with spin–orbit coupling rest on a further run, with no atom moved and the spins started along c. All the others leave it out. With Pa to Cm we haven't tested the coupling's effect on the formation energy against measurement, and it can differ much between functionals and between programs.", "The hull is built from a list of measured and predicted phases of these elements, in the same method. Most of those were relaxed by a learned potential and then loosely by DFT, which in a few left the potential's cell as it was.", "In our tests the cohesive energies of 22 transition metals missed by 0.4 eV per atom on average, and a compound carries its elements' errors in proportion.", "In our tests the cohesive energies of Th to Cm missed by up to 1 eV per atom.", "A label such as Se1 counts that element's sites, in the structure's order.", "The formation energy is relative to bcc Rb, fcc Ag, tetragonal Pa and trigonal Se.", "Our list of phases has no other structure of this formula, so none was compared.", "Few compounds of Pa have been made, so a missing competing phase is likelier than usual.", "A partly filled 5f shell has several states in r²SCAN, and a calculation can end in one that is up to 0.1 eV per atom above the lowest, with another gap and another ranking of the magnetic orders.", "The moments on protactinium are the spins alone, without the orbital moment, which opposes the spin and is usually as large or larger. The real moments on protactinium, and their order, may be quite different, or they may vanish.", "Protactinium has no stable isotope, so this crystal is radioactive.", "Its gap is called direct or indirect in the zone of the magnetic cell, which is twice as large as the crystal's primitive cell and folds its bands. r²SCAN puts the filled 5f levels of protactinium too high and the empty ones too low, so the real gap may be much wider than r²SCAN's.", "With spin–orbit coupling a gap in r²SCAN+rVV10 is usually too narrow, so it needn't be nearer the real one than the gap without.", "r²SCAN+rVV10 can choose the wrong magnetic order, or give one to a crystal that really has none."], "caution": "Some of these results are doubtful; see the notes after them.", "structure": {"cell": {"a": 15.514, "b": 4.277, "c": 8.108, "beta": 109.8}, "sites": [["Rb", "4i", 0.1353, 0, 0.5709], ["Ag", "4i", 0.3167, 0, 0.0145], ["Pa", "2a", 0, 0, 0], ["Se", "4i", 0.1934, 0, 0.1942], ["Se", "4i", 0.488, 0, 0.2355]], "relaxed_in": "r²SCAN+rVV10", "before_relaxation": {"source": "a calculated one from the Alexandria database", "space_group": "C2/m", "cell": {"a": 15.69, "b": 4.31, "c": 8.269, "beta": 109.47}, "sites": [["Rb", "4i", 0.1359, 0, 0.5724], ["Ag", "4i", 0.3192, 0, 0.0156], ["Pa", "2a", 0, 0, 0], ["Se", "4i", 0.1916, 0, 0.19], ["Se", "4i", 0.489, 0, 0.2316]]}}, "values": {"formation_energy_eV_per_atom": -1.186, "energy_above_hull_meV_per_atom": 0, "cohesive_energy_eV_per_atom": 4.04, "band_gap_eV": 0.79, "gap_is_direct": true, "least_direct_gap_eV": 0.79, "density_g_per_cm3": 6.13, "volume_Å3_per_atom": 28.12, "magnetic_order": "antiferromagnetic", "kind_of_order_is_decided_in_this_method": true, "net_moment_μB_per_formula_unit": 0.0, "formation_energy_with_spin_orbit_eV_per_atom": -1.183, "band_gap_with_spin_orbit_eV": 0.66, "dimensions_of_bonding": 3, "is_polar": false, "nearest_neighbours_Å": {"Ag–Se": 2.65, "Pa–Se": 2.88, "Rb–Se": 3.44}, "neighbours": {"Rb": "7 Se at 3.44 to 3.60 Å", "Ag": "4 Se (1 at 2.65, 2 at 2.70 and 1 at 2.77 Å) and 2 Ag at 2.93 Å [AgSe₄ tetrahedron, angles 105 to 115°]", "Pa": "6 Se (2 at 2.88 and 4 at 2.91 Å) [PaSe₆ octahedron, angles 86 to 94°]", "Se1": "3 Ag (2 at 2.70 and 1 at 2.77 Å), 1 Pa at 2.88 Å and 3 Rb (2 at 3.44 and 1 at 3.47 Å)", "Se2": "1 Ag at 2.65 Å, 2 Pa at 2.91 Å and 4 Rb (2 at 3.57 and 2 at 3.60 Å)"}, "shortest_distances_of_other_pairs_Å": {"Ag–Pa": 3.59, "Rb–Ag": 3.74, "Rb–Rb": 3.96}, "lowest_mixture_of_other_formulas": [{"formula": "RbAgPaSe3", "space_group": "Cmcm", "share_of_atoms": 0.444, "formation_energy_eV_per_atom": -1.335, "structure_is_by_analogy": true}, {"formula": "Rb3PaSe4", "space_group": "P2/c", "share_of_atoms": 0.296, "formation_energy_eV_per_atom": -1.59, "structure_is_by_analogy": true}, {"formula": "RbAg3Se2", "space_group": "C2/m", "share_of_atoms": 0.222, "formation_energy_eV_per_atom": -0.509, "structure_is_from": "the Materials Project"}, {"formula": "Ag", "share_of_atoms": 0.037}], "energy_above_that_mixture_meV_per_atom": -8}, "notes_on_the_results": {"notes": ["Through its 4 Se, Ag shares edges with 2 Ag and 2 Pa, and corners with 2 Ag (Ag–Se–Ag 105°) and 1 Pa. Through its 6 Se, Pa shares edges with 4 Ag and 2 Pa, and corners with 2 Ag. That count leaves out Rb.", "Its band edges weren't searched for again with spin–orbit coupling, so its gap with that may be too wide."]}, "run_times": {"relaxation_and_ground_state": ["The learned potential PET-MAD, first guess at the structure, which DFT may not use (9 atoms): 11 s on 4 vCPUs (AMD EPYC).", "r²SCAN+rVV10 single point, 5 runs (9 atoms, spin-polarised): from 33 s (72 k-points, light settings) to 3.0 min (36 k-points) on 4 vCPUs, summing to 6.0 min.", "r²SCAN+rVV10 single point, 5 runs (spin-polarised): from 18 s (18 atoms, 36 k-points, light settings) to 74 s (9 atoms, 192 k-points) on 16 vCPUs (Intel Xeon), summing to 3.9 min.", "r²SCAN+rVV10 relaxation (9 atoms, 160 k-points, spin-polarised, 7 steps): 96 s on 16 vCPUs (AMD EPYC).", "r²SCAN+rVV10 single point (9 atoms, 60 k-points, light settings): 10 s on 4 vCPUs (AMD EPYC).", "r²SCAN+rVV10 single point, 3 runs (18 atoms, spin-polarised): from 23 s (30 k-points, light settings) to 63 s (96 k-points) on 16 vCPUs, summing to 1.8 min.", "r²SCAN+rVV10 relaxation (18 atoms, 36 k-points, spin-polarised, 5 steps): 53 s on 16 vCPUs (Intel Xeon).", "r²SCAN+rVV10 single point with band energies, 3 runs (18 atoms, spin-polarised): from 22 s (3×3×3 k-mesh, bands at 14 k-points) to 2.0 min (96 k-points, bands at 61 k-points) on 16 vCPUs, summing to 3.3 min.", "r²SCAN+rVV10+SOC single point with band energies (18 atoms, 3×3×3 k-mesh, bands at 14 k-points): 46 s on 16 vCPUs (AMD EPYC).", "Together these used 3.7 vCPU-hours."]}}